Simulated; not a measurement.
{"formula": "Pd4SbAs", "space_group": "Cmc2_1", "property": "Mössbauer parameters", "of": {"nucleus": "121Sb"}, "method": {"name": "r²SCAN", "program": "dft", "known_error": "In our tests its isomer shifts missed 16 measured ones by 0.5 mm/s on average, and its quadrupole couplings missed 83 measured ones of various elements, three of them Sb's, by 10% in the median."}, "notes": ["The parameters are for atoms at rest. Velocities are for the γ ray of 37.13 keV. The coupling is eQVzz, for the ground level's tabulated quadrupole moment Q of −543 mb (Stone, IAEA, INDC(NDS)-0833, 2021).", "The isomer shift is against InSb, from the density at the nucleus by a straight line that is fitted to the measured shifts of 16 sites. In our tests that line put InSb itself at +0.47 mm/s, and not at zero. How well it ranks similar crystals hasn't been tested.", "Spin–orbit coupling is left out, which can move the gradients at and beside Sb. In our tests it moved some heavy elements' by next to nothing, and Bi's in Bi₂Se₃ by over half.", "Where the asymmetry is near 1, the signs and Vzz's axis say little."], "structure": {"cell": {"a": 3.546, "b": 16.667, "c": 6.753}, "sites": [["Pd", "4a", 0, 0.0332, 0], ["Pd", "4a", 0, 0.1701, 0.4076], ["Pd", "4a", 0, 0.3346, 0.5706], ["Pd", "4a", 0, 0.4174, 0.1782], ["Sb", "4a", 0, 0.2022, 0.7965], ["As", "4a", 0, 0.4443, 0.8167]], "relaxed_in": "r²SCAN", "starting_structure": "a calculated one from the Open Quantum Materials Database"}, "values": {"sites": {"Sb": {"isomer_shift_mm_per_s": 0.89, "quadrupole_coupling_mm_per_s": 3.35, "Vzz_1e21_V_per_m2": -7.64, "asymmetry": 0.91, "Vzz_axis": "at 42° to its shortest bond (to Pd)"}}}, "ground_state": {"method": "r²SCAN", "program": "dft", "energy_above_hull_meV_per_atom": 0, "magnetic_order": "none"}, "notes_on_the_results": {"notes": ["By Löwdin's projections, Sb's valence shell holds 1.60 s and 3.33 p electrons, of which the p orbital along the axis of Vzz holds 1.15 electrons, and the two across it 1.09 each on average. These counts move charge from anions to cations, so they compare only between sites with like neighbours, and to about 0.03 electron. In our tests an imbalance of under 0.2 electron followed the gradient poorly. In a few test crystals an s electron was worth about −19 mm/s of shift, and a p electron +1."]}, "run_times": {"this_property": ["r²SCAN single point with electric field gradients, 2 runs (12 atoms): 21 s (450 k-points) and 40 s (960 k-points) on 16 vCPUs (AMD EPYC).", "r²SCAN single point (12 atoms, 450 k-points): 29 s on 16 vCPUs (AMD EPYC).", "Together these used 24 vCPU-minutes."]}}